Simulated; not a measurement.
{"formula": "RbKHfO3", "space_group": "C2/c", "property": "relaxed structure and formation energy", "method": {"name": "r²SCAN", "program": "dft", "known_error": "On oxides and halides in our tests, it missed measured formation enthalpies by 0.07 eV per atom and volumes by 1% on average. Its competing phases and elements may have used any of our builds. Put on one zero, their energies agreed within 0.13 meV per atom in nine of ten, but about one magnetic run in fifty ended in another state."}, "notes": ["The values with spin–orbit coupling rest on a further run, with no atom moved. All the others leave it out.", "The hull is built from a list of measured and predicted phases of these elements, in the same method. Most of those were relaxed by a learned potential and then loosely by DFT, which in a few left the potential's cell as it was.", "In our tests the cohesive energies of 22 transition metals missed by 0.4 eV per atom on average, and a compound carries its elements' errors in proportion.", "A label such as O1 counts that element's sites, in the structure's order.", "The formation energy is relative to bcc Rb, bcc K, hcp Hf and O₂ molecules.", "Our list of phases has no other structure of this formula, so none was compared.", "The gap in r²SCAN is typically 20 to 30% too narrow, by our tests."], "values": {"formation_energy_eV_per_atom": -2.702, "energy_above_hull_meV_per_atom": 7, "cohesive_energy_eV_per_atom": 5.45, "band_gap_eV": 3.98, "gap_is_direct": true, "least_direct_gap_eV": 3.98, "density_g_per_cm3": 5.07, "volume_Å3_per_atom": 19.15, "magnetic_order": "none", "formation_energy_with_spin_orbit_eV_per_atom": -2.702, "band_gap_with_spin_orbit_eV": 3.96, "least_direct_gap_with_spin_orbit_eV": 3.96, "dimensions_of_bonding": 3, "is_polar": false, "nearest_neighbours_Å": {"Hf–O": 1.92, "K–O": 2.6, "Rb–O": 2.98}, "neighbours": {"Rb": "8 O at 2.98 to 3.56 Å and 2 K at 3.52 Å [distorted RbO₈ cube; 2 more O at 4.05 Å]", "K": "5 O (1 at 2.60, 2 at 2.63 and 2 at 2.64 Å)", "Hf": "5 O (1 at 1.92, 2 at 2.04 and 2 at 2.10 Å)", "O1": "1 Hf at 1.92 Å, 1 K at 2.60 Å and 4 Rb (2 at 2.98 and 2 at 3.22 Å)", "O2": "2 Hf at 2.04 and 2.10 Å (101° apart), 2 K at 2.63 and 2.64 Å and 2 Rb at 3.42 and 3.56 Å"}, "shortest_distances_of_other_pairs_Å": {"Hf–Hf": 3.18, "K–K": 3.62, "K–Hf": 3.62, "Rb–Hf": 3.83}, "lowest_mixture_of_other_formulas": [{"formula": "K2HfO3", "space_group": "P6_3/mcm", "share_of_atoms": 0.5, "formation_energy_eV_per_atom": -2.722, "structure_is_from": "the Materials Project"}, {"formula": "Rb2HfO3", "space_group": "Cmcm", "share_of_atoms": 0.5, "formation_energy_eV_per_atom": -2.698, "structure_is_by_analogy": true}], "energy_above_that_mixture_meV_per_atom": 7}, "structure": {"cell": {"a": 6.372, "b": 12.471, "c": 5.828, "beta": 97.12}, "sites": [["Rb", "4e", 0, 0.2557, 0.25], ["K", "4e", 0, 0.5858, 0.25], ["Hf", "4e", 0, 0.9485, 0.25], ["O", "4e", 0, 0.7944, 0.25], ["O", "8f", 0.2026, 0.023, 0.498]], "relaxed_in": "r²SCAN", "before_relaxation": {"source": "a calculated one, made by putting other elements into a structure from the Materials Project or the Crystallography Open Database and relaxing it with the learned potential PET-OMat", "space_group": "C2/c", "cell": {"a": 6.543, "b": 12.514, "c": 5.873, "beta": 93.08}, "sites": [["Rb", "4e", 0, 0.2501, 0.25], ["K", "4e", 0, 0.582, 0.25], ["Hf", "4e", 0, 0.9478, 0.25], ["O", "4e", 0, 0.7934, 0.25], ["O", "8f", 0.2, 0.0115, 0.4974]]}}, "notes_on_the_results": {"notes": ["DFT reaches this structure both by itself and after a learned potential has taken the relaxation's first steps. No distortion of lower symmetry was looked for, except any that an order of spins or orbitals brings, so the crystal may be unstable against one.", "Through its 5 O, Hf shares edges with 2 Hf. That count leaves out Rb and K.", "No moments survive from a start with parallel spins.", "The band gap is direct, at Γ."]}, "run_times": {"relaxation_and_ground_state": ["The learned potential PET-MAD, first guess at the structure, which DFT may not use (12 atoms): 13 s on 4 vCPUs (Intel Xeon).", "r²SCAN single point, 4 runs (12 atoms): from 8 s (36 k-points) to 23 s (192 k-points) on 4 vCPUs (AMD EPYC), summing to 63 s.", "r²SCAN relaxation, 2 runs (12 atoms): 20 s (45 k-points, 6 steps) and 20 s (36 k-points, 7 steps) on 4 vCPUs.", "r²SCAN single point with band energies (12 atoms, 45 k-points, bands at 97 k-points): 5 s on 16 vCPUs (AMD EPYC).", "r²SCAN single point with band energies (12 atoms, 45 k-points, bands at 13 k-points): 11 s on 4 vCPUs (Intel Xeon).", "r²SCAN+SOC single point with band energies (12 atoms, 36 k-points, bands at 9 k-points): 10 s on 16 vCPUs (AMD EPYC).", "Together these used 12 vCPU-minutes."]}}